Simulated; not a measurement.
{"material": "amorphous SiO₂/largely crystalline HfO₂ with an oxide layer of 50% Eu and 50% Lu, at 10.9×10¹⁴ cations/cm²", "family": "thinner and thicker dipole layers between amorphous silica and largely crystalline hafnia", "design": {"dopant": "Eu", "codopant": "Lu", "share": 50, "cations": 12}, "added_cations_1e14_per_cm2": {"Eu": 5.44, "Lu": 5.44}, "method": "Learned potentials made this structure. NEP89 quenched the two films, and PET-MAD relaxed them, and then, with every mass set to 25 u, melted the middle of the stack at 5000 K, held it at 3200 K for 4.5 ps, cooled it to 1400 K in 9 ps and then to 100 K, and relaxed it. r²SCAN in VASP at 420 eV (PAW, Γ point, dipole correction) then relaxed it for up to 12 steps, towards 0.12 eV/Å. Atoms tagged 0 stayed where the potentials put them, and those tagged 2 moved as one body. A threshold shift is the vacuum step of a blank, which is the same stack with a layer of HfO₂, less this stack's. The learned potential is poor for open 4f shells, so it melted Y in place of Eu, and only the DFT relaxation tells the two apart. There Eu is trivalent, with its 4f electrons held in the core, so their levels are left out of the gap. Our DFT code has no PAW file of Eu, Gd or Yb with 4f in the core, so VASP calculated these cells. The undoped ones are our DFT code's. The blank's layer has as many cations as this one. What HSE06 adds to the blank is taken from a blank with eight. No cell was tested for whether bonds still join the silica to the hafnia.", "check_against_measurements": "At this dose the method failed its check. With La, Al and Y, mean shifts from the blank were 0.37 V off, where predicting no shift gives 0.29, though the three came out in the measured order. From the stack with no layer, which wasn't the check's zero, they were 0.20 V off. The measured values were interpolated or scaled from other doses, and the other elements and quantities are unchecked at this one. No measured shift was compared for Eu. No measured shift was compared for Lu.", "limits": "There is no silicon channel, gate metal or fixed charge, and the layer was put at the interface by hand. The potentials have no explicit long-range electrostatics. PET-MAD's energies favour large dipoles more than r²SCAN's do, so it probably exaggerates differences between layers. The slab's free faces can set its gap. The melt's height is fixed by an assumed volume for each oxide, which the added thickness mostly repeats.", "note": "This is one small glass. Its step scatters from glass to glass by 0.6 to 1.2 V, depending on the layer, so only the mean of many is a prediction. A state's shares are of its weight inside VASP's PAW spheres, and another division would give other shares.", "zero_of_the_shifts": "The blank only adds HfO₂ to HfO₂, which should shift nothing, yet its vacuum step lies 0.41 ± 0.05 V from that of the stack with no layer, for an unknown cause. So the zero of these shifts is unsure by about that much, and those from the blank were mostly more negative than the measured ones.", "threshold_shift_of_all_cells_V": {"mean": -0.545, "standard_error": 0.083, "cells": 128, "mean_from_the_stack_with_no_layer": -0.135}, "r2SCAN": {"vacuum_step_hafnia_less_silica_eV": -2.402, "slab_gap_eV": 2.515, "highest_filled_state_shares": {"O": 1.0, "Si": 0.0, "Hf": 0.0, "Eu": 0.0, "Lu": 0.0}, "lowest_empty_state_shares": {"O": 0.57, "Si": 0.42, "Hf": 0.0, "Eu": 0.0, "Lu": 0.0}, "threshold_shift_V": 0.592, "largest_force_left_eV_per_angstrom": 0.105, "dopants": {"Eu": {"effective_coordination_number": 5.23, "oxygen_bond_angstrom": 2.301, "share_of_its_oxygens_on_Si": 0.48, "share_of_its_oxygens_on_Hf": 0.35}, "Lu": {"effective_coordination_number": 4.78, "oxygen_bond_angstrom": 2.161, "share_of_its_oxygens_on_Si": 0.58, "share_of_its_oxygens_on_Hf": 0.35}}, "Si_O_Si_bridges": 37, "oxygens_on_one_Si": 21, "O_O_bonds": 0}, "structure_from_the_learned_potentials": {"cell_angstrom": [10.5, 10.5, 31.0], "elements": "O Si Si Si O O O Si O O O Si Si O Si O Si Si Si O Si O O Si O O O Si Si O O O O O Si O O Si O O Si O O O O Si O O Si O O O O Si O Si O O O Si Si O O Si O O O O O O O O Hf O O Hf O O O O Hf O O Hf Hf O Hf O O O Hf O Hf O O O O O Hf O Hf O O O Hf O O Hf O O Hf Hf O O Hf O O O O Hf Hf O O O O Hf O Hf O O Hf O O O Hf O O O Hf O Hf O O Hf O Eu O O Lu Eu O Lu Lu O Eu O O O O Eu O O O O O Lu Lu O Eu O O O Lu Eu", "tags": "111000111110010001101110010110011100010110000011001010110000011100100001212122111212211222111112212121112212111121222211221111222212112222221121111111111111111111111111111111", "positions_angstrom": [[4.151, 3.088, 12.813], [5.106, 3.456, 11.535], [6.361, 7.413, 9.47], [1.159, 3.825, 6.236], [6.919, 7.622, 6.252], [6.469, 1.469, 6.473], [10.4, 4.146, 10.165], [0.986, 4.036, 11.406], [2.344, 7.728, 16.596], [8.912, 1.612, 12.85], [4.651, 0.13, 11.302], [8.874, 3.632, 6.562], [10.361, 4.846, 8.737], [7.725, 9.182, 14.202], [3.841, 4.795, 6.04], [1.033, 4.197, 7.823], [7.846, 0.888, 7.151], [10.129, 2.531, 13.481], [4.074, 9.39, 10.35], [4.77, 3.497, 5.641], [6.155, 6.123, 12.311], [9.967, 0.821, 10.54], [9.869, 9.602, 12.457], [8.081, 8.376, 7.136], [1.217, 0.791, 8.473], [6.089, 0.71, 13.352], [1.856, 8.238, 7.654], [6.436, 10.057, 14.494], [10.318, 0.194, 9.128], [8.982, 2.022, 6.855], [10.392, 9.069, 9.106], [4.578, 6.418, 12.691], [2.155, 5.813, 14.675], [8.332, 8.505, 16.729], [2.26, 1.358, 7.37], [3.602, 4.779, 7.639], [3.718, 9.927, 8.863], [9.059, 0.292, 11.816], [2.317, 4.683, 5.448], [9.575, 3.047, 14.935], [6.15, 0.718, 11.708], [7.567, 8.204, 8.695], [1.594, 2.268, 6.222], [10.159, 4.002, 5.61], [4.715, 6.122, 5.718], [6.066, 3.047, 6.524], [5.14, 8.691, 17.831], [5.349, 8.465, 10.138], [0.318, 7.854, 8.129], [0.245, 6.421, 8.903], [2.855, 8.784, 11.168], [8.157, 9.908, 6.595], [5.267, 9.026, 14.904], [4.162, 3.597, 8.582], [1.815, 2.665, 11.367], [9.486, 9.586, 17.194], [7.372, 3.883, 6.0], [3.384, 2.216, 8.182], [7.768, 0.681, 8.736], [3.17, 9.232, 7.487], [5.41, 7.195, 6.728], [4.276, 3.89, 10.182], [6.741, 6.573, 10.812], [1.568, 7.232, 15.285], [5.585, 6.609, 8.243], [2.811, 0.039, 6.594], [6.076, 2.206, 11.148], [9.612, 7.793, 7.008], [8.996, 4.578, 7.884], [4.389, 8.449, 6.796], [5.712, 3.369, 8.096], [1.923, 3.822, 19.7], [4.145, 0.101, 25.124], [1.893, 6.98, 19.742], [5.617, 0.102, 23.739], [2.752, 0.275, 21.307], [2.852, 8.859, 25.496], [8.137, 7.1, 23.544], [7.019, 0.053, 19.76], [6.908, 8.842, 21.852], [9.385, 2.309, 18.543], [8.14, 3.601, 23.546], [0.476, 2.66, 17.472], [4.145, 3.602, 25.126], [6.729, 5.354, 24.03], [4.465, 7.426, 20.125], [0.575, 5.273, 19.795], [5.612, 7.103, 23.736], [0.046, 1.851, 25.547], [0.045, 8.853, 25.549], [5.658, 1.588, 19.918], [0.094, 5.474, 17.891], [7.986, 3.527, 21.279], [6.839, 1.813, 21.878], [6.703, 3.392, 19.74], [2.892, 0.103, 23.538], [5.293, 8.85, 25.552], [1.737, 1.9, 21.983], [9.397, 3.601, 25.127], [3.181, 0.636, 14.783], [1.478, 5.356, 24.025], [4.55, 10.266, 20.485], [1.446, 10.426, 19.913], [7.382, 7.505, 19.589], [1.482, 1.854, 24.023], [0.361, 7.105, 23.734], [4.135, 5.146, 21.584], [6.732, 1.852, 24.032], [1.527, 5.35, 21.844], [9.113, 1.708, 20.61], [5.803, 8.802, 19.7], [8.19, 7.254, 21.403], [5.617, 3.603, 23.74], [7.407, 5.404, 21.812], [1.481, 8.854, 24.022], [0.366, 0.103, 23.733], [0.043, 5.353, 25.549], [5.29, 5.353, 25.552], [1.999, 8.776, 21.826], [2.867, 3.65, 21.476], [9.395, 7.102, 25.126], [8.143, 0.096, 23.546], [4.773, 6.266, 15.943], [10.277, 8.655, 18.296], [7.971, 2.989, 17.326], [8.202, 0.127, 21.406], [2.89, 3.604, 23.542], [9.4, 0.1, 25.125], [8.103, 5.354, 25.5], [8.106, 1.854, 25.501], [0.634, 8.656, 20.136], [2.85, 5.358, 25.496], [5.146, 1.954, 18.054], [3.873, 2.147, 20.613], [6.73, 8.852, 24.029], [2.885, 7.112, 23.54], [0.364, 3.604, 23.734], [2.853, 1.855, 25.495], [4.142, 7.104, 25.125], [5.293, 1.852, 25.552], [3.12, 6.822, 21.43], [9.426, 4.076, 19.972], [8.103, 8.852, 25.502], [6.191, 4.168, 17.663], [4.349, 4.741, 18.198], [2.994, 2.858, 18.036], [1.505, 8.204, 13.975], [9.518, 9.103, 21.312], [2.6, 7.091, 12.415], [4.036, 4.609, 14.695], [6.182, 4.496, 12.142], [1.406, 1.131, 15.853], [8.874, 6.864, 18.047], [0.896, 1.586, 13.755], [4.414, 10.479, 16.53], [5.802, 3.625, 15.751], [10.369, 9.986, 15.869], [9.812, 6.811, 20.29], [9.113, 0.457, 17.93], [2.828, 1.278, 12.709], [2.691, 0.808, 17.459], [6.559, 0.548, 15.795], [10.461, 6.844, 15.527], [2.476, 3.444, 15.931], [7.245, 5.811, 17.194], [9.76, 8.648, 14.287], [3.86, 6.878, 17.784], [7.522, 10.454, 11.37], [0.528, 4.519, 15.934], [1.754, 5.435, 11.572], [10.47, 3.902, 12.726], [7.04, 6.504, 13.601], [6.532, 7.306, 15.491], [7.45, 2.406, 15.244]]}, "structure_after_r2SCAN": {"cell_angstrom": [10.5, 10.5, 31.0], "elements": "O Si Si Si O O O Si O O O Si Si O Si O Si Si Si O Si O O Si O O O Si Si O O O O O Si O O Si O O Si O O O O Si O O Si O O O O Si O Si O O O Si Si O O Si O O O O O O O O Hf O O Hf O O O O Hf O O Hf Hf O Hf O O O Hf O Hf O O O O O Hf O Hf O O O Hf O O Hf O O Hf Hf O O Hf O O O O Hf Hf O O O O Hf O Hf O O Hf O O O Hf O O O Hf O Hf O O Hf O Eu O O Lu Eu O Lu Lu O Eu O O O O Eu O O O O O Lu Lu O Eu O O O Lu Eu", "tags": "111000111110010001101110010110011100010110000011001010110000011100100001212122111212211222111112212121112212111121222211221111222212112222221121111111111111111111111111111111", "positions_angstrom": [[4.132, 2.904, 12.689], [5.091, 3.416, 11.487], [6.366, 7.392, 9.463], [1.159, 3.825, 6.236], [6.919, 7.622, 6.252], [6.469, 1.469, 6.473], [10.374, 4.183, 10.182], [1.011, 4.069, 11.37], [2.167, 7.674, 16.497], [8.844, 1.681, 12.632], [4.747, 0.201, 11.15], [8.874, 3.632, 6.562], [10.361, 4.846, 8.737], [7.7, 9.219, 13.963], [3.841, 4.795, 6.04], [1.033, 4.197, 7.823], [7.846, 0.888, 7.151], [10.072, 2.515, 13.337], [4.115, 9.42, 10.34], [4.77, 3.497, 5.641], [6.106, 6.134, 12.266], [9.961, 0.895, 10.437], [9.884, 9.643, 12.294], [8.081, 8.376, 7.136], [1.217, 0.791, 8.473], [6.142, 0.801, 13.215], [1.856, 8.238, 7.654], [6.435, 10.087, 14.32], [10.306, 0.196, 9.066], [8.982, 2.022, 6.855], [10.392, 9.069, 9.106], [4.527, 6.49, 12.544], [2.056, 5.922, 14.421], [8.117, 8.497, 16.539], [2.26, 1.358, 7.37], [3.602, 4.779, 7.639], [3.718, 9.927, 8.863], [9.045, 0.322, 11.669], [2.317, 4.683, 5.448], [9.436, 2.986, 14.764], [6.212, 0.788, 11.564], [7.567, 8.204, 8.695], [1.594, 2.268, 6.222], [10.159, 4.002, 5.61], [4.715, 6.122, 5.718], [6.066, 3.047, 6.524], [5.048, 8.606, 17.583], [5.304, 8.388, 10.154], [0.318, 7.854, 8.129], [0.245, 6.421, 8.903], [2.884, 8.983, 11.264], [8.157, 9.908, 6.595], [5.228, 9.084, 14.666], [4.162, 3.597, 8.582], [1.789, 2.678, 11.278], [9.267, 9.592, 16.978], [7.372, 3.883, 6.0], [3.384, 2.216, 8.182], [7.768, 0.681, 8.736], [3.17, 9.232, 7.487], [5.41, 7.195, 6.728], [4.273, 3.92, 10.167], [6.752, 6.512, 10.779], [1.447, 7.283, 15.127], [5.585, 6.609, 8.243], [2.811, 0.039, 6.594], [6.183, 2.29, 11.033], [9.612, 7.793, 7.008], [8.996, 4.578, 7.884], [4.389, 8.449, 6.796], [5.712, 3.369, 8.096], [1.717, 3.827, 19.452], [3.978, 0.09, 24.829], [1.693, 6.959, 19.495], [5.45, 0.091, 23.444], [2.57, 0.261, 21.011], [2.685, 8.848, 25.202], [7.97, 7.09, 23.25], [6.823, 0.024, 19.507], [6.728, 8.829, 21.589], [9.216, 2.32, 18.254], [7.973, 3.59, 23.251], [0.327, 2.596, 17.212], [3.978, 3.591, 24.832], [6.562, 5.344, 23.736], [4.275, 7.448, 19.897], [0.376, 5.265, 19.527], [5.445, 7.092, 23.442], [-0.121, 1.84, 25.252], [-0.122, 8.842, 25.255], [5.48, 1.568, 19.666], [-0.137, 5.457, 17.653], [7.799, 3.517, 20.996], [6.662, 1.794, 21.606], [6.519, 3.373, 19.485], [2.724, 0.092, 23.244], [5.126, 8.84, 25.258], [1.562, 1.882, 21.701], [9.23, 3.59, 24.833], [3.056, 0.613, 14.635], [1.311, 5.345, 23.73], [4.356, 10.264, 20.175], [1.261, 10.39, 19.651], [7.202, 7.478, 19.341], [1.315, 1.843, 23.729], [0.194, 7.094, 23.44], [3.926, 5.136, 21.297], [6.565, 1.841, 23.738], [1.339, 5.332, 21.589], [8.907, 1.7, 20.333], [5.636, 8.781, 19.455], [8.008, 7.243, 21.132], [5.45, 3.592, 23.445], [7.228, 5.391, 21.552], [1.314, 8.843, 23.728], [0.199, 0.092, 23.439], [-0.124, 5.342, 25.255], [5.123, 5.342, 25.258], [1.81, 8.765, 21.562], [2.672, 3.635, 21.191], [9.228, 7.092, 24.832], [7.976, 0.085, 23.252], [4.609, 6.327, 15.729], [10.056, 8.649, 18.082], [7.825, 3.026, 17.064], [8.024, 0.121, 21.116], [2.722, 3.593, 23.248], [9.232, 0.089, 24.831], [7.936, 5.344, 25.206], [7.939, 1.843, 25.207], [0.445, 8.632, 19.874], [2.682, 5.347, 25.201], [5.015, 1.926, 17.809], [3.695, 2.145, 20.342], [6.563, 8.841, 23.735], [2.718, 7.101, 23.246], [0.197, 3.594, 23.44], [2.686, 1.844, 25.201], [3.975, 7.093, 24.83], [5.126, 1.841, 25.258], [2.921, 6.806, 21.155], [9.242, 4.065, 19.725], [7.936, 8.841, 25.208], [6.072, 4.152, 17.437], [4.241, 4.758, 17.982], [2.835, 2.874, 17.783], [1.439, 8.327, 13.871], [9.32, 9.093, 21.03], [2.559, 7.158, 12.363], [3.915, 4.603, 14.422], [6.055, 4.489, 12.244], [1.257, 1.053, 15.679], [8.683, 6.858, 17.824], [0.773, 1.501, 13.608], [4.352, 10.51, 16.361], [5.606, 3.642, 15.566], [10.193, 9.962, 15.681], [9.63, 6.789, 20.061], [8.906, 0.46, 17.725], [2.718, 1.073, 12.507], [2.528, 0.761, 17.28], [6.576, 0.562, 15.629], [10.336, 6.885, 15.297], [2.326, 3.473, 15.667], [7.074, 5.816, 16.992], [9.672, 8.635, 14.064], [3.742, 6.843, 17.568], [7.524, 10.431, 11.239], [0.362, 4.545, 15.626], [1.811, 5.456, 11.513], [10.546, 3.943, 12.744], [6.98, 6.52, 13.557], [6.36, 7.347, 15.375], [7.241, 2.471, 14.813]]}, "run_times": ["melt and quench of 2 cells with the learned potential PET-MAD, 64 runs (174 atoms): 2,977 to 5,186 s each on 4 vCPUs (AMD EPYC, Intel Xeon).", "r²SCAN relaxation in VASP, 128 runs (174 atoms): 2,202 to 7,858 s each on 16 vCPUs (AMD EPYC, Intel Xeon).", "HSE06 single point in VASP, 4 runs (174 atoms): 1,638 to 2,605 s each on 16 vCPUs (AMD EPYC, Intel Xeon)."]}